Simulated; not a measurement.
{"formula": "C15H14BrNO", "space_group": "P-1", "property": "orbital make-up of the electronic states", "method": {"name": "r²SCAN+rVV10, with Löwdin's projections of the states", "program": "our DFT code", "known_error": "In our tests on 61 crystals, our DFT code and VASP agreed within 0.05 eV on a centre and 1 point on a share nine times in ten, but another choice of orbitals often changes a share by 10 to 60% of itself, and typically moves a centre by 0.1 eV, or by 0.3 for an early metal's d and 0.7 for a metal's p."}, "notes": ["Our DFT code projects the states on free atoms' orbitals, made orthogonal by Löwdin's method, and our own script averages over energy, so counts and shares are approximate.", "A shell's centre is the mean energy of the middle 80% of its filled states, over all its element's atoms, and its marks are the means around their 10% and 90% points. Its count includes its share of the bonds, so a formally empty shell has one too.", "What a shell has below the lowest energy that is counted, as in the 2s bands of N, O and F, is left out, so its count can be short.", "Energies are from the valence-band top, and states are counted down to −12 eV. A shell may have gaps between its marks, so its centre is a mean and needn't be a level. Weight in a distant band can pull a mark far out, and the centre too.", "The shares of the highest filled and the lowest empty state are means over any states that are degenerate with them. Those within 0.3 eV can differ, since a flatter band nearby can outweigh that state.", "The rest of the states lies in shells that aren't named, such as most elements' outer s, or in no orbital, as between the atoms.", "These states are calculated without spin–orbit coupling, which would split Br 4p.", "The remaining notes are on the crystal's structure and ground state.", "In a crystal of molecules, the gap in r²SCAN+rVV10 was typically 35 to 45% narrower than by G₀W₀ in our tests."], "structure": {"cell": {"a": 6.239, "b": 10.245, "c": 10.631, "alpha": 66.91, "beta": 78.52, "gamma": 86.19}, "sites": [["C", "2i", 0.032, 0.1117, 0.3114], ["C", "2i", 0.0316, -0.0104, 0.1592], ["C", "2i", 0.07, 0.9822, 0.7251], ["C", "2i", 0.2307, 0.1762, 0.2329], ["C", "2i", 0.1974, 0.4588, 0.3533], ["C", "2i", 0.2189, 0.2974, 0.6025], ["C", "2i", 0.2306, 0.0539, 0.0808], ["C", "2i", 0.289, 0.0484, 0.6413], ["C", "2i", 0.3311, 0.1474, 0.1174], ["C", "2i", 0.2964, 0.5261, 0.2146], ["C", "2i", 0.319, 0.3719, 0.4507], ["C", "2i", 0.363, 0.5837, 0.7348], ["C", "2i", 0.4342, 0.7947, 0.3588], ["C", "2i", 0.4592, 0.6496, 0.5945], ["C", "2i", 0.4838, 0.4941, 0.8304], ["H", "2i", 0.0446, 0.0849, 0.868], ["H", "2i", 0.024, 0.4701, 0.387], ["H", "2i", 0.0458, 0.865, 0.599], ["H", "2i", 0.0482, 0.2686, 0.6149], ["H", "2i", 0.2209, 0.3671, 0.6584], ["H", "2i", 0.1928, 0.6037, 0.7684], ["H", "2i", 0.3088, 0.2482, 0.2625], ["H", "2i", 0.3079, 0.03, -0.0085], ["H", "2i", 0.2912, 0.0747, 0.53], ["H", "2i", 0.3381, 0.8877, 0.3136], ["H", "2i", 0.4064, 0.4424, 0.9386], ["H", "2i", 0.4173, 0.9699, 0.6703], ["H", "2i", 0.4133, 0.7134, 0.3193], ["H", "2i", 0.4882, 0.1955, 0.0582], ["O", "2i", 0.332, 0.737, 0.5075], ["N", "2i", 0.3416, 0.1705, 0.6682], ["Br", "2i", 0.1263, 0.6447, 0.0831]], "relaxed_in": "r²SCAN+rVV10", "starting_structure": "a measured one from the Crystallography Open Database"}, "values": {"filled_shells": {"C 2p": {"electrons_per_atom": 2.8, "centre_eV": -4.91, "lower_mark_eV": -9.2, "upper_mark_eV": -1.1}, "H 1s": {"electrons_per_atom": 0.7, "centre_eV": -5.62, "lower_mark_eV": -9.5, "upper_mark_eV": -2.7}, "O 2p": {"electrons_per_atom": 4.4, "centre_eV": -4.6, "lower_mark_eV": -9.0, "upper_mark_eV": -0.6}, "N 2p": {"electrons_per_atom": 3.3, "centre_eV": -3.67, "lower_mark_eV": -8.4, "upper_mark_eV": -0.3}, "Br 4p": {"electrons_per_atom": 5.0, "centre_eV": -2.56, "lower_mark_eV": -5.5, "upper_mark_eV": -1.2}}, "shares_within_0.3_eV_of_the_valence_band_top_percent": {"C 2p": 52, "O 2p": 19, "Br 4p": 13, "N 2p": 10, "H 1s": 4, "the rest": 2}, "shares_within_0.3_eV_of_the_conduction_band_bottom_percent": {"C 2p": 85, "H 1s": 4, "Br 4p": 1, "the rest": 9}, "shares_of_the_highest_filled_state_percent": {"C 2p": 59, "O 2p": 21, "Br 4p": 16, "H 1s": 2, "N 2p": 1, "the rest": 1}, "shares_of_the_lowest_empty_state_percent": {"C 2p": 81, "H 1s": 7, "Br 4p": 3, "the rest": 9}}, "ground_state": {"method": "r²SCAN+rVV10", "program": "our DFT code", "energy_above_hull_meV_per_atom": 234, "magnetic_order": "none"}, "notes_on_the_results": {"notes": ["The remaining notes are on the crystal's structure and ground state.", "Its volume ends 8% smaller than in the measured structure from which it began. The calculation leaves out thermal and zero-point expansion."]}, "run_times": {"this_property": ["Our DFT code, r²SCAN+rVV10 single point with density of states (64 atoms, 36 k-points, 324-point k-mesh for the density of states): 3.0 min on 16 vCPUs (Intel Xeon)."]}}